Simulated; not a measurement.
{"formula": "Cs3NbBr7", "space_group": "Cm", "property": "band gap", "method": {"name": "HSE06, without phonons or spin–orbit coupling", "program": "dft", "known_error": "In our one test on a magnet of a 4d or 5d metal HSE06's gap was about 2 eV wider than the measured one, and in 44 magnetic insulators of 3d metals it missed by 0.7 eV on average."}, "notes": ["The least direct gap is taken within one spin.", "An atomic sphere holds only a third to three quarters of a 4d or 5d ion's spin.", "Coordinates of k are in the reciprocal axes of the conventional cell.", "The remaining notes are on the crystal's structure and ground state.", "r²SCAN+rVV10 can choose the wrong magnetic order, or give one to a crystal that really has none."], "caution": "The crystal's structure or ground state is in some doubt; see the notes after the results.", "structure": {"cell": {"a": 9.487, "b": 10.41, "c": 9.261, "beta": 109.51}, "sites": [["Cs", "2a", 0, 0, 0], ["Cs", "4b", 0.0904, 0.2603, 0.5223], ["Nb", "2a", 0.4978, 0, 0.0424], ["Br", "2a", 0.38, 0, 0.2652], ["Br", "2a", 0.601, 0, 0.8163], ["Br", "2a", 0.8865, 0, 0.596], ["Br", "4b", 0.1847, 0.3262, 0.1855], ["Br", "4b", 0.3134, 0.1754, 0.9016]], "relaxed_in": "r²SCAN+rVV10", "starting_structure": "a calculated one from the Alexandria database"}, "values": {"band_gap_eV": 1.57, "gap_type": "indirect", "valence_top_at": "zone-boundary point k = (0.5, 0.5, −0.5)", "conduction_bottom_at": "zone-boundary point k = (0, 0, 0.5)", "least_direct_gap_eV": 1.62, "least_direct_gap_at": "zone-boundary point k = (0.5, 0.5, −0.5)", "sizes_of_the_largest_moments_within_atomic_spheres_μB": {"Nb": 0.7}}, "ground_state": {"method": "r²SCAN+rVV10", "program": "dft", "energy_above_hull_meV_per_atom": 91, "band_gap_eV": 0.48, "magnetic_order": "ferromagnetic", "kind_of_order_is_decided_in_this_method": false}, "notes_on_the_results": {"notes": ["Both edges belong to the majority spin.", "The remaining notes are on the crystal's structure and ground state.", "The magnetic order is undecided, since the lowest states are too close to rank with confidence."]}, "run_times": {"this_property": ["HSE06 single point with band energies (11 atoms, 18 k-points, bands at 4 k-points, spin-polarised): 82 s on 16 vCPUs (Intel Xeon)."]}}